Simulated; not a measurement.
{"formula": "Tl2Au4S3", "space_group": "Pmmn", "property": "lattice thermal conductivity", "of": {"temperature_K": 600}, "method": {"name": "the phonons' Boltzmann equation with three-phonon, four-phonon and isotope scattering, and wave-like tunnelling between branches, on forces from r²SCAN", "program": "The DFT code, phono3py 4.13 and FourPhonon 1.3, with our own scripts for the force constants", "known_error": "In our tests near 300 K, some in PBEsol, crystals that were too anharmonic for this method or had imaginary modes came out at 0.3 to 4 times the measured value."}, "notes": ["An element's sites are numbered in the order in which the structure lists them.", "Wavevectors q are in the reciprocal axes of the conventional cell.", "The vibrations are calculated without spin–orbit coupling, which can shift them with such heavy atoms.", "The remaining notes are on the crystal's structure and ground state.", "The gap in r²SCAN is typically 20 to 30% too narrow, by our tests.", "With spin–orbit coupling a gap in r²SCAN is usually too narrow, so it needn't be nearer the real one than the gap without."], "caution": "Some of these results are doubtful; see the notes after them.", "values": {"conductivity_W_per_m_K": null}, "structure": {"origin_choice": 2, "cell": {"a": 7.574, "b": 12.181, "c": 4.804}, "sites": [["Tl", "4f", 0.5257, 0.25, 0.2615], ["Au", "4c", 0, 0, 0], ["Au", "4e", 0.25, 0.0918, 0.5551], ["S", "2a", 0.25, 0.25, 0.8245], ["S", "4e", 0.25, 0.5568, 0.2487]], "relaxed_in": "r²SCAN", "starting_structure": "a measured one from the Crystallography Open Database"}, "ground_state": {"method": "r²SCAN", "program": "dft", "energy_above_hull_meV_per_atom": 0, "magnetic_order": "none"}, "notes_on_the_results": {"notes": ["The conductivity isn't settled, since in displacements as large as thermal motion's at 600 K the cubic forces are 33.0% of the harmonic ones, and we trust force constants of the lattice at rest only up to 30%. The fitted force constants give no imaginary phonon.", "Its phonons' widths are on average 15.3% of their frequencies, counting none as over 100%, where we trust this perturbation theory only up to 8%. Without four-phonon scattering, whose calculated rates are unsure once they are so high, the mean width would be 8.4%. The solution itself came to 0.30 W/(m K), as a mean over directions. That and the figures below may be far off, and count as no values. In our tests, crystals that were too anharmonic mostly came out at 0.4 to 0.9 times their measured conductivities, but CuI at 4 times. The force constants were fitted to the forces in 78 randomly displaced supercells, with Born charges found by perturbation theory with r²SCAN.", "By direction, the solution came to 0.43 W/(m K) along a, 0.21 along b and 0.24 along c.", "The heat capacity is 1.66 MJ/(m³ K). In displacements as large as classical thermal motion's, the cubic forces are 33% of the harmonic ones. The strongest bonds set that figure, which says little of a loosely held atom. Over all the modes, most of which carry little heat, the phonons' widths are on average 15.3% of their frequencies, and would be 8.4% without four-phonon scattering. Four-phonon collisions make 35% of the scattering of those that carry the heat.", "Half of the heat is carried by phonons below 23 cm⁻¹, and nine tenths below 152, in a spectrum that reaches 364 and whose widest gap runs from 172 to 259. Half is carried by free paths of over 1.6 nm, in modes that hold 2.4% of the heat capacity. Half is carried by phonons that are faster than 0.96 km/s, and half by those that live longer than 1.5 ps. These medians follow whichever modes still carry the heat, so more scattering can raise them. Those figures are of the mean over directions. In the worst one, half of the heat is carried by modes that hold 0.35% of the heat capacity, and the carriers' velocities have a median component that way of 0.69 km/s, and their lifetimes a median of 3.8 ps. In the best, those are 2.6%, 0.93 km/s and 1.1 ps.", "By frequency, in steps of 50 cm⁻¹ from zero, the shares of the heat are 68, 18, 4, 1, 0 and 7%, with 2% above 300. By branch, counted from the lowest at each wavevector, the first 6 carry 16, 17, 15, 3, 3 and 2%, and the other 48 together 44%.", "These are the 8 modes with the largest shares of the heat on this mesh of 385 wavevectors, each with its number of equivalent wavevectors, its frequency, speed and lifetime, and their joint share: branch 3 at q = (1/7, 0, 0), ×2, 15 cm⁻¹, 2.4 km/s, 12 ps, 4.3%; branch 3 at q = (1/7, 1/5, 0), ×4, 17 cm⁻¹, 2.1 km/s, 6.4 ps, 2.8%; branch 3 at q = (0, 0, 1/11), ×2, 12 cm⁻¹, 1.9 km/s, 11 ps, 2.6%; branch 1 at q = (1/7, 0, 1/11), ×4, 9 cm⁻¹, 1.1 km/s, 17 ps, 2.0%; branch 3 at q = (0, 1/5, 0), ×2, 10 cm⁻¹, 1.8 km/s, 10 ps, 1.7%; branch 2 at q = (1/7, 1/5, 1/11), ×8, 12 cm⁻¹, 1.2 km/s, 6.7 ps, 1.7%; branch 2 at q = (0, 1/5, 1/11), ×4, 8 cm⁻¹, 0.96 km/s, 18 ps, 1.7%; branch 1 at q = (1/7, 1/5, 1/11), ×8, 9 cm⁻¹, 0.87 km/s, 11 ps, 1.6%. The modes nearest Γ also stand for the longer waves that the mesh misses, so their shares, and those of the lowest frequencies, depend on the mesh. The four-phonon rates are sampled at random, so the lifetime and share of a mode that is scattered mostly that way can be far off.", "It would be 36% higher without four-phonon scattering, the same with one isotope of each element, and 1% lower by relaxation times, which treat every collision as resisting the flow. Tunnelling between modes gives 49% of it, or 0.14 W/(m K), which is left out of the shares of the heat above. Our own correction for the longest sound waves, which phono3py's mesh samples poorly, gives 6% of the conductivity. In grains of 100 nm, whose walls scatter every phonon, it is 0.29 W/(m K), or 97% as much. That includes 0.14 W/(m K) of tunnelling, which was calculated again with the walls' scattering added to the modes' widths. Of the heat in those grains, tunnelling aside, half is carried below 24 cm⁻¹ and nine tenths below 169, and the lowest three branches carry 45%. With tunnelling, the conductivity within such a grain is 0.42 W/(m K) along a, 0.21 along b and 0.23 along c. Tunnelling isn't calculated again for the mean values without four-phonon scattering and with one isotope of each element, but is held at 0.14 W/(m K).", "By the fitted force constants, the lowest optical mode at Γ is 15 cm⁻¹, with 76% of its kinetic energy on Tl and 18% on Au (15% on Au1); and the lowest mode of the waves that double the cell, at q = (0, 1/2, 0), is 11 cm⁻¹, moving the atoms mostly along a, with 47% of its kinetic energy on Tl and 46% on Au (23% on Au1 and 23% on Au2). Under 40 cm⁻¹ the fit can be off by tens of cm⁻¹, and can hide a weak instability. A mode can be low because its atoms are heavy, so these shares needn't show which atom is held most loosely.", "At 600 K its phonons are strongly damped. Heat then also shifts their frequencies, which is left out, and can change the value by a third or more.", "A separate calculation of its harmonic spectrum, by frozen waves, found no imaginary mode at its own wavevectors.", "The remaining notes are on the crystal's structure and ground state.", "Its volume ends 6% larger than in the measured structure from which it began, which is beyond the usual error."]}, "run_times": {"this_property": ["Drawing of randomly displaced supercells: 1 s on 4 vCPUs (AMD EPYC).", "r²SCAN single point, 82 runs: from 14 s (72 atoms, 4 k-points) to 71 s (90 atoms, 12 k-points) on 16 vCPUs (AMD EPYC), summing to 36 min.", "r²SCAN DFPT permittivity and Born charges with their ground state (18 atoms, 60 k-points, further k-points of its own for the field's response): 84 s on 16 vCPUs (AMD EPYC).", "phono3py and FourPhonon, phonon Boltzmann transport with three-phonon scattering and randomly sampled four-phonon processes, after a fit of force constants to given forces (18 atoms, 385 three-phonon q-points): 3.7 min on 16 vCPUs (AMD EPYC).", "Together these used 11 vCPU-hours."]}}